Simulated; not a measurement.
{"formula": "Cs3SrGe2Cl9", "space_group": "P-3m1", "property": "orbital make-up of the electronic states", "method": {"name": "r²SCAN+rVV10, with Löwdin's projections of the states", "program": "our DFT code", "known_error": "In our tests on 61 crystals, our DFT code and VASP agreed within 0.05 eV on a centre and 1 point on a share nine times in ten, but another choice of orbitals often changes a share by 10 to 60% of itself, and typically moves a centre by 0.1 eV, or by 0.3 for an early metal's d and 0.7 for a metal's p."}, "notes": ["Our DFT code projects the states on free atoms' orbitals, made orthogonal by Löwdin's method, and our own script averages over energy, so counts and shares are approximate.", "A shell's centre is the mean energy of the middle 80% of its filled states, over all its element's atoms, and its marks are the means around their 10% and 90% points. Its count includes its share of the bonds, so a formally empty shell has one too.", "Energies are from the valence-band top, and states are counted down to −17 eV. A shell may have gaps between its marks, so its centre is a mean and needn't be a level. Weight in a distant band can pull a mark far out, and the centre too.", "The shares of the highest filled and the lowest empty state are means over any states that are degenerate with them. Those within 0.3 eV can differ, since a flatter band nearby can outweigh that state.", "The rest of the states lies in shells that aren't named, such as most elements' outer s, or in no orbital, as between the atoms. Most metals' empty p shells aren't projected on, so their neighbours' counts and shares take in part of that weight.", "The empty d shell of Sr is projected on for the shares, and not for the counts.", "The empty d shell of Cs isn't projected on, so the other atoms' shares take in part of that weight.", "The d shell of Sr is wide enough to take in part of the neighbours' states, so its weight in the filled states can be too high.", "These states are calculated without spin–orbit coupling, which would split Cs 5p.", "The remaining notes are on the crystal's structure and ground state.", "The gap of a halide in r²SCAN+rVV10 is typically 25 to 35% too narrow, by our tests."], "structure": {"cell": {"a": 7.594, "c": 9.314}, "sites": [["Cs", "1a", 0, 0, 0], ["Cs", "2d", "1/3", "2/3", 0.3257], ["Sr", "1b", 0, 0, 0.5], ["Ge", "2d", "1/3", "2/3", 0.8425], ["Cl", "3e", 0.5, 0, 0], ["Cl", "6i", 0.1737, 0.8263, 0.6754]], "relaxed_in": "r²SCAN+rVV10", "starting_structure": "a calculated one from the Alexandria database"}, "values": {"filled_shells": {"Cs 5p": {"electrons_per_atom": 6.0, "centre_eV": -7.95, "lower_mark_eV": -8.0, "upper_mark_eV": -7.9}, "Ge 4s": {"electrons_per_atom": 1.9, "centre_eV": -6.22, "lower_mark_eV": -10.3, "upper_mark_eV": -0.7}, "Ge 4p": {"electrons_per_atom": 1.5, "centre_eV": null, "lower_mark_eV": null, "upper_mark_eV": -3.1}, "Cl 3p": {"electrons_per_atom": 5.6, "centre_eV": -3.02, "lower_mark_eV": -4.6, "upper_mark_eV": -2.2}}, "shares_within_0.3_eV_of_the_valence_band_top_percent": {"Cl 3p": 57, "Ge 4s": 34, "Ge 4p": 3, "Sr 4d": 1, "the rest": 4}, "shares_within_0.3_eV_of_the_conduction_band_bottom_percent": {"Ge 4p": 71, "Cl 3p": 9, "Sr 4d": 3, "the rest": 17}, "shares_of_the_highest_filled_state_percent": {"Cl 3p": 60, "Ge 4s": 35, "Ge 4p": 2, "the rest": 3}, "shares_of_the_lowest_empty_state_percent": {"Ge 4p": 69, "Cl 3p": 6, "Sr 4d": 2, "Ge 4s": 1, "the rest": 22}}, "ground_state": {"method": "r²SCAN+rVV10", "program": "our DFT code", "energy_above_hull_meV_per_atom": 39, "magnetic_order": "none"}, "notes_on_the_results": {"notes": ["Part of Ge 4p lies far down, among the s bands, which pull its lower mark down to −15.3 eV, and can pull its centre too, which comes out at −6.08 eV, so neither is given as a value.", "The highest energy at which Cs 5p holds most of the states is −7.84 eV, with no empty range between that and the next filled states."]}, "run_times": {"this_property": ["Our DFT code, r²SCAN+rVV10 single point with density of states, 2 runs (15 atoms, 48 k-points, 486-point k-mesh for the density of states): 19 to 34 s each on 16 vCPUs (Intel Xeon).", "Of these, the runs added for the analysis of the shells (methods run: r²SCAN+rVV10) used 5.1 vCPU-minutes.", "Of these, the runs added for the analysis of the band edges (methods run: r²SCAN+rVV10) used 9.1 vCPU-minutes.", "A calculation may also rest on runs that weren't added for it."]}}